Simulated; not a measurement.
{"series": "Reduction of Ru(VI) with n × fluoride, at a net charge of −1, to Ru(IV), with a proton for each electron", "what_changes": "the number of ligands, n", "about": "These values are gathered from the members' own records, and the series may have further members that aren't given here. A pair of members is compared in the methods that have both. The methods disagree on it if two put it in opposite orders, each by more than any stated margin, and it's otherwise too close to tell if one is within that margin. Signs are counted likewise. A percentage is null where the mean size is within the margin. Agreement between methods doesn't show that they're right.", "quantities": [{"quantity": "standard potential against the hydrogen electrode, in V, with 12 outer waters", "methods_and_checks": ["Single points in def2-TZVPD and SMD water, with any CCSD(T) in a local approximation (DLPNO) and near its basis limit, on B3LYP-D4's structures and vibrations of the lowest forms that a learned potential proposed, at 25 °C. Any CCSD(T) has ωB97M-V's outer waters. All methods share their arrangements, which scatter by about 6 kJ/mol a solute, so small differences between members may be chance. Against 76 potentials that were measured, or follow from measured constants, ωB97M-V's values with 12 outer waters were 0.20 V off on average (34% of their mean size), with a mean error of +0.12. The other methods' average misses were: PBE0-D3(BJ) 0.19, r²SCAN-D4 0.31, CCSD(T) 0.08 (on 12). Between like-charged cases that differ only in the ion or the ligand, the 104 changes were off by 35% of their measured mean size, and 96% of the 83 of 0.2 V or more had the right sign. Within one oxidation state, the 46 changes were off by 14% of their measured mean size, and 100% of the 35 of 0.2 V or more had the right sign. The check of ωB97M-V, whose marks were 0.3 V, 50% and 85%, was passed."], "members": [{"member": "n = 1", "note": "[RuO₂F(OH)₂]⁻ + H₂O + 2 H⁺ + 2 e⁻ ⇌ [RuF(OH)₄(H₂O)]⁻. For a cluster of [RuO₂F(OH)₂]⁻: Its closed shell is unstable: letting the spins polarise lowers PBE0's energy by 0.03 eV in a small basis, but the energies are the closed shell's. Its record lists a doubt.", "ωB97M-V": 1.43, "PBE0-D3(BJ)": 1.19, "r²SCAN-D4": 0.9}, {"member": "n = 2", "note": "[RuO₂F₂(OH)]⁻ + H₂O + 2 H⁺ + 2 e⁻ ⇌ [RuF₂(OH)₃(H₂O)]⁻.", "ωB97M-V": 1.48, "PBE0-D3(BJ)": 1.2, "r²SCAN-D4": 0.9}, {"member": "n = 3", "note": "[RuO₂F₃(H₂O)]⁻ + 2 H⁺ + 2 e⁻ ⇌ [RuF₃(OH)₂(H₂O)]⁻.", "ωB97M-V": 1.61, "PBE0-D3(BJ)": 1.37, "r²SCAN-D4": 0.98}, {"member": "n = 4", "note": "[RuOF₄(OH)]⁻ + 2 H⁺ + 2 e⁻ ⇌ [RuF₄(OH)(H₂O)]⁻. For a cluster of [RuOF₄(OH)]⁻: Its closed shell is unstable: letting the spins polarise lowers PBE0's energy by 0.01 eV in a small basis, but the energies are the closed shell's. Its record lists a doubt.", "ωB97M-V": 1.92, "PBE0-D3(BJ)": 1.75, "r²SCAN-D4": 1.33}, {"member": "n = 5", "note": "[RuOF₅]⁻ + 2 H⁺ + 2 e⁻ ⇌ [RuF₅(H₂O)]⁻. For a cluster of [RuOF₅]⁻: Its closed shell is unstable: letting the spins polarise lowers PBE0's energy by 0.01 eV in a small basis, but the energies are the closed shell's. Its record lists a doubt.", "ωB97M-V": 2.17, "PBE0-D3(BJ)": 2.04, "r²SCAN-D4": 1.6}], "agreement": {"margin": 0.05, "all methods": {"on_each_member's_sign": {"agree": 5, "disagree": 0}, "on_each_pair's_order": {"agree": 9, "disagree": 0, "too_close_to_tell": 1}}, "PBE0-D3(BJ) against ωB97M-V": {"on_each_member's_sign": {"agree": 5, "disagree": 0}, "on_each_pair's_order": {"agree": 9, "disagree": 0, "too_close_to_tell": 1}, "mean_difference": -0.212, "mean_absolute_difference_as_percent_of_the_mean_size": 12.3, "mean_absolute_difference_in_changes_between_members_as_percent_of_their_mean_size": 19.3}, "r²SCAN-D4 against ωB97M-V": {"on_each_member's_sign": {"agree": 5, "disagree": 0}, "on_each_pair's_order": {"agree": 9, "disagree": 0, "too_close_to_tell": 1}, "mean_difference": -0.58, "mean_absolute_difference_as_percent_of_the_mean_size": 33.7, "mean_absolute_difference_in_changes_between_members_as_percent_of_their_mean_size": 11.5}}}, {"quantity": "standard potential against the hydrogen electrode, in V, with no outer waters", "methods_and_checks": ["Single points in def2-TZVPD and SMD water, with any CCSD(T) in a local approximation (DLPNO) and near its basis limit, on B3LYP-D4's structures and vibrations of the lowest forms that a learned potential proposed, at 25 °C. Each species' form was chosen by ωB97M-V, allowing for outer waters, and so needn't be its lowest without them, or in another method. Against 76 potentials that were measured, or follow from measured constants, ωB97M-V's values with no outer waters were 0.47 V off on average (83% of their mean size), with a mean error of +0.43. The other methods' average misses were: PBE0-D3(BJ) 0.36, r²SCAN-D4 0.27, LC-ωPBE-D3(BJ) 0.44, CCSD(T) 0.29 (on 12). Between like-charged cases that differ only in the ion or the ligand, the 104 changes were off by 29% of their measured mean size, and 99% of the 83 of 0.2 V or more had the right sign. Within one oxidation state, the 46 changes were off by 18% of their measured mean size, and 100% of the 35 of 0.2 V or more had the right sign. The check of ωB97M-V, whose marks were 0.3 V, 50% and 85%, was missed."], "members": [{"member": "n = 1", "note": "[RuO₂F(OH)₂]⁻ + H₂O + 2 H⁺ + 2 e⁻ ⇌ [RuF(OH)₄(H₂O)]⁻. For [RuO₂F(OH)₂]⁻: Its closed shell is unstable: letting the spins polarise lowers PBE0's energy by 0.03 eV in a small basis, but the energies are the closed shell's. Its record lists a doubt.", "ωB97M-V": 1.21, "PBE0-D3(BJ)": 0.98, "r²SCAN-D4": 0.64, "LC-ωPBE-D3(BJ)": 1.23}, {"member": "n = 2", "note": "[RuO₂F₂(OH)]⁻ + H₂O + 2 H⁺ + 2 e⁻ ⇌ [RuF₂(OH)₃(H₂O)]⁻.", "ωB97M-V": 1.26, "PBE0-D3(BJ)": 1.01, "r²SCAN-D4": 0.67, "LC-ωPBE-D3(BJ)": 1.23}, {"member": "n = 3", "note": "[RuO₂F₃(H₂O)]⁻ + 2 H⁺ + 2 e⁻ ⇌ [RuF₃(OH)₂(H₂O)]⁻.", "ωB97M-V": 1.46, "PBE0-D3(BJ)": 1.24, "r²SCAN-D4": 0.83, "LC-ωPBE-D3(BJ)": 1.46}, {"member": "n = 4", "note": "[RuOF₄(OH)]⁻ + 2 H⁺ + 2 e⁻ ⇌ [RuF₄(OH)(H₂O)]⁻. Its record lists a doubt.", "ωB97M-V": 1.77, "PBE0-D3(BJ)": 1.59, "r²SCAN-D4": 1.17, "LC-ωPBE-D3(BJ)": 1.81}, {"member": "n = 5", "note": "[RuOF₅]⁻ + 2 H⁺ + 2 e⁻ ⇌ [RuF₅(H₂O)]⁻. For [RuOF₅]⁻: Its closed shell is unstable: letting the spins polarise lowers PBE0's energy by 0.02 eV in a small basis, but the energies are the closed shell's. Its record lists a doubt.", "ωB97M-V": 1.89, "PBE0-D3(BJ)": 1.72, "r²SCAN-D4": 1.29, "LC-ωPBE-D3(BJ)": 1.93}], "agreement": {"margin": 0.05, "all methods": {"on_each_member's_sign": {"agree": 5, "disagree": 0}, "on_each_pair's_order": {"agree": 9, "disagree": 0, "too_close_to_tell": 1}}, "PBE0-D3(BJ) against ωB97M-V": {"on_each_member's_sign": {"agree": 5, "disagree": 0}, "on_each_pair's_order": {"agree": 9, "disagree": 0, "too_close_to_tell": 1}, "mean_difference": -0.21, "mean_absolute_difference_as_percent_of_the_mean_size": 13.8, "mean_absolute_difference_in_changes_between_members_as_percent_of_their_mean_size": 11.2}, "r²SCAN-D4 against ωB97M-V": {"on_each_member's_sign": {"agree": 5, "disagree": 0}, "on_each_pair's_order": {"agree": 9, "disagree": 0, "too_close_to_tell": 1}, "mean_difference": -0.598, "mean_absolute_difference_as_percent_of_the_mean_size": 39.4, "mean_absolute_difference_in_changes_between_members_as_percent_of_their_mean_size": 7.0}, "LC-ωPBE-D3(BJ) against ωB97M-V": {"on_each_member's_sign": {"agree": 5, "disagree": 0}, "on_each_pair's_order": {"agree": 9, "disagree": 0, "too_close_to_tell": 1}, "mean_difference": 0.014, "mean_absolute_difference_as_percent_of_the_mean_size": 1.7, "mean_absolute_difference_in_changes_between_members_as_percent_of_their_mean_size": 9.6}}}]}